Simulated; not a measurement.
{"formula": "TlCuHfSe3", "space_group": "Cmcm", "property": "Seebeck coefficient against doping and temperature", "of": {"carriers": "electrons"}, "method": {"name": "Boltzmann equation at a constant relaxation time, on HSE06's bands with spin–orbit coupling, as our own script fitted them to its levels and r²SCAN's", "program": "The DFT code and BoltzTraP2 26.3.1", "known_error": "In our tests on 16 doped crystals with gaps under 1 eV in r²SCAN, it missed 66 measured coefficients by 20 μV/K in the median, and nine in ten by under 70. Our checks add no k-points between the lines that a note describes, so a value can occasionally be off by several times what they show, above all where many bands cross near an edge, as in a supercell."}, "notes": ["Each mass is that of one parabolic band with as many electrons and the same conductivity or Seebeck coefficient. Those are of the electrons alone, and count the undoped crystal's own among them.", "While one sign of carrier conducts, the coefficient depends on how the relaxation time changes with energy, and not on its length. The second set of values has scattering in proportion to the density of states, which in doped crystals missed measurements by more, nearly always falling short, and sometimes had the wrong sign.", "The highest power factor is sought among the dopings of 10¹⁷ to 10²¹ per cm³ that give the coefficient the carriers' own sign, and leave the Fermi level within 0.5 eV of the gap.", "Doping only moves the Fermi level in the static crystal's bands, which is crude at 10²¹ per cm³. Phonon drag and polarons are left out, and whether the crystal can be so doped or so heated isn't calculated.", "The remaining notes are on the crystal's structure and ground state.", "r²SCAN puts Cu's and Ag's filled d levels too high, so such a compound's gap is typically 0.6 to 1.1 eV too narrow, and can close."], "caution": "Some of these results are doubtful; see the notes after them.", "structure": {"cell": {"a": 3.848, "b": 14.698, "c": 10.142}, "sites": [["Tl", "4c", 0, 0.2516, 0.25], ["Cu", "4c", 0, 0.5375, 0.25], ["Hf", "4a", 0, 0, 0], ["Se", "4c", 0, 0.9355, 0.25], ["Se", "8f", 0, 0.3758, 0.549]], "relaxed_in": "r²SCAN", "starting_structure": "a calculated one from the Materials Project"}, "values": {"net_doping_per_cm3": [1e+18, 1e+19, 1e+20, 1e+21], "seebeck_coefficient_microvolt_per_K": {"300 K": [-607, -412, -237, -70], "600 K": [-702, -504, -307, -115], "900 K": [-714, -538, -340, -144]}, "seebeck_coefficient_with_scattering_by_density_of_states_microvolt_per_K": {"300 K": [-464, -272, -125, -64], "600 K": [-624, -428, -244, -101], "900 K": [-613, -494, -302, -127]}, "seebeck_coefficient_by_axis_microvolt_per_K": {"a": {"300 K": [-615, -420, -241, -70], "600 K": [-703, -505, -308, -114], "900 K": [-719, -538, -340, -142]}, "b": {"300 K": [-554, -362, -209, -102], "600 K": [-719, -522, -331, -157], "900 K": [-768, -575, -378, -184]}, "c": {"300 K": [-550, -357, -195, -52], "600 K": [-663, -465, -271, -81], "900 K": [-561, -503, -308, -114]}}, "conductivity_over_relaxation_time_1e18_per_ohm_m_s": {"300 K": [0.046, 0.46, 4.6, 43], "600 K": [0.043, 0.43, 4.3, 40], "900 K": [0.04, 0.4, 3.9, 36]}, "conductivity_over_relaxation_time_by_axis_1e18_per_ohm_m_s": {"a": {"300 K": [0.12, 1.2, 12, 120], "600 K": [0.12, 1.2, 12, 110], "900 K": [0.11, 1.1, 11, 98]}, "b": {"300 K": [0.0075, 0.073, 0.61, 5.6], "600 K": [0.0061, 0.061, 0.6, 6.5], "900 K": [0.0065, 0.064, 0.65, 6.8]}, "c": {"300 K": [0.011, 0.1, 0.86, 6.0], "600 K": [0.0068, 0.068, 0.65, 4.8], "900 K": [0.0058, 0.052, 0.51, 4.0]}}, "undoped_seebeck_coefficient_microvolt_per_K": {"600 K": null, "900 K": 1}, "undoped_seebeck_coefficient_with_scattering_by_density_of_states_microvolt_per_K": {"600 K": 668, "900 K": 465}, "undoped_seebeck_coefficient_by_axis_microvolt_per_K": {"a": {"600 K": -113, "900 K": -121}, "b": {"600 K": -1028, "900 K": -698}, "c": {"600 K": 844, "900 K": 628}}, "undoped_conductivity_over_relaxation_time_1e18_per_ohm_m_s": {"600 K": 0.00011, "900 K": 0.0091}, "undoped_conductivity_over_relaxation_time_by_axis_1e18_per_ohm_m_s": {"a": {"600 K": 0.00025, "900 K": 0.021}, "b": {"600 K": 7.8e-06, "900 K": 0.0008}, "c": {"600 K": 5.9e-05, "900 K": 0.0051}}, "undoped_carriers_of_each_sign_per_cm3": {"600 K": 1100000000000000.0, "900 K": 1.1e+17}, "fermi_level_above_the_conduction_band_bottom_eV": {"300 K": [-0.09, -0.03, 0.04, 0.15], "600 K": [-0.27, -0.15, -0.03, 0.14], "900 K": [-0.47, -0.29, -0.1, 0.12]}, "conductivity_mass_in_electron_masses": {"300 K": [0.61, 0.61, 0.62, 0.65], "600 K": [0.65, 0.65, 0.66, 0.71], "900 K": [0.71, 0.71, 0.72, 0.78]}, "seebeck_mass_in_electron_masses": {"300 K": [2.4, 2.5, 2.8, 2.4], "600 K": [2.5, 2.5, 2.5, 2.1], "900 K": [2.2, 2.2, 2.2, 1.9]}, "highest_power_factor_over_relaxation_time_1e10_W_per_m_K2_s": {"300 K": 35, "600 K": 62, "900 K": 79}, "doping_at_that_power_factor_per_cm3": {"300 K": 4e+20, "600 K": 5e+20, "900 K": 7e+20}, "seebeck_coefficient_at_that_power_factor_microvolt_per_K": {"300 K": -146, "600 K": -172, "900 K": -179}, "gap_of_these_bands_eV": 1.19}, "ground_state": {"method": "r²SCAN", "program": "dft", "energy_above_hull_meV_per_atom": 0, "magnetic_order": "none"}, "notes_on_the_results": {"notes": ["The bands are r²SCAN's, corrected by a fit to HSE06's own levels at 39 k-points. Near the edges the fit misses a point that is left out of it by about 5 meV, on average.", "The bands have a gap of 1.19 eV, against a gap of 0.68 eV in r²SCAN with spin–orbit coupling.", "Within 0.3 eV of their bottom, the conduction bands have minima at Γ (one valley), at the zone-boundary point k = (0, 1, 0) (one valley, 0.05 eV higher), at a point near k = (0, 0.58, 0) (2 valleys, 0.08 eV higher) and at a point near k = (0.42, 1, 0) (2 valleys, 0.08 eV higher). Here k is in the reciprocal axes of the conventional cell. Valleys with a barrier of under 15 meV between them count as one. Where two bands cross, the interpolation can make the crossing look like a valley.", "The sums count the calculated bands' states within 1.2 eV of the band edges, with BoltzTraP2's limit on the Fermi function's argument (fd._FD_XMAX) set to 60. For the second set, our script finds the mean squared velocity at each energy in bins of 0.005 meV, on up to eight randomly shifted k-meshes.", "BoltzTraP2 interpolated the bands from 609 k-points that symmetry leaves distinct, and misses further points near the edges by about 1 meV. The crystal's lattice planes lie up to 10.1 Å apart, so each k-point near a band edge was put on a line of 12 across the zone, at right angles to those planes. As a check, the sums were repeated with lines of half as many, and with a Fourier series that is smoother from one line to the next, each time with other random shifts. That changes the given tables of Seebeck coefficients and conductivities by 4% or less, with a coefficient's size taken as at least 86 μV/K and at most 500. Any that it changes by over 5%, or doesn't give, is null, as is an axis's coefficient wherever its conductivity is. So is any mass or power factor that rests on one, or itself changes by over 10%, or whose best doping isn't settled.", "The undoped crystal's own electrons and holes change the coefficient by 10 μV/K or more up to 10¹⁸ per cm³ at 900 K, and the second set's often at heavier doping and lower temperature too. Those values hang on the gap, and on giving electrons and holes the same relaxation time.", "The undoped values hang on the gap, and the coefficient above all on the assumption that electrons and holes have the same relaxation time. At 600 K they hold only for a perfect crystal, since a real one's defects can outnumber so few carriers. At 300 K so few carriers cross the gap that they aren't given.", "The values without an axis are for grains of all orientations side by side. It can conduct under 5% as well along b and along c as it does at best, so the coefficient there is of little use, and a few carriers of the other sign can set it."]}, "run_times": {"this_property": ["r²SCAN+SOC single point with band energies, 9 runs (12 atoms, 81 k-points): from 17 s (bands at 4 k-points) to 46 s (bands at 70 k-points) on 16 vCPUs, summing to 4.5 min.", "Gaussian-process model of a hybrid's correction to the bands, 3 runs: 1 to 2 s each on 4 vCPUs (Intel Xeon), summing to 5 s.", "HSE06+SOC single point with band energies, 5 runs (12 atoms, 20 k-points, bands at 6 k-points, light settings): 45 to 62 s each on 32 vCPUs (AMD EPYC), summing to 4.5 min.", "r²SCAN+SOC single point with band energies, 5 runs (12 atoms, 81 k-points): from 47 s (bands at 64 k-points) to 77 s (bands at 65 k-points) on 16 vCPUs (Intel Xeon), summing to 5.6 min.", "BoltzTraP2, band interpolation and Boltzmann transport, 3 runs (12 atoms, 10 bands): from 14 s to 22 s (both of those: 609 irreducible k-points) on 4 vCPUs (AMD EPYC), summing to 53 s.", "BoltzTraP2, band interpolation and search for valleys (12 atoms, 10 bands, 294 irreducible k-points): 8 s on 4 vCPUs (AMD EPYC).", "Together these used 5.2 vCPU-hours."]}}